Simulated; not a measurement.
{"formula": "RbDyS2", "space_group": "R-3m", "property": "point defect", "of": {"defect": "interstitial Dy"}, "method": {"name": "r²SCAN+rVV10 supercell at one k-point, searched from several starting structures in PBEsol, corrected for its size, and set against HSE06's band edges, with the 4f electrons of Dy held in the core, as many as Dy³⁺ has", "program": "VASP 6.6.1, with our DFT code for the band edges and the permittivity, and pydefect 0.10.1 for the correction", "known_error": "This sort of defect wasn't checked systematically, but donors' levels deeper than 0.1 eV were 0.4 eV from measured ones on average, and anion vacancies' 0.6 eV; any level at which the 4f shell of Dy gains or loses an electron is missing, and so is any charge that needs one; formation energies were 0.5 eV off for Schottky and Frenkel pairs, nearly all in halides, and a like calculation of neutral oxygen vacancies was 0.8 eV off."}, "notes": ["Charges from +3 to −1 were calculated, in a supercell of 48 atoms whose images lie 11.3 Å apart. There, at one mean-value k-point, away from Γ, VASP relaxed 14 defect structures with PBEsol, and then, with r²SCAN+rVV10, the best at each charge that the defect held. A relaxation stops, often at its first step in the second functional, once it is predicted to gain under 4 meV more in the first or 8 meV in the second, and that gain is counted. One that runs out of steps may have up to 50 meV left. The size correction (after Kumagai and Oba) uses a static permittivity of 7.3 to 13.0 by axis.", "The remaining notes are on the crystal's structure and ground state.", "Dy is calculated as trivalent, with its 4f electrons held in the core, so their moment and levels are left out. Its PAW file is pslibrary's, regenerated with an added f projector that was set by agreement with VASP.", "The gap in r²SCAN+rVV10 is usually too narrow, but the 4f levels that are left out, above all Pr's and Tb's, can really lie inside a wide gap, and make the real one narrower still."], "caution": "Some of these results are doubtful; see the notes after them.", "values": {"host_band_gap_eV": 3.19, "stable_charges": [3, 2, 1, 0], "transition_levels": [{"charges": "+3/+2", "above_valence_band_eV": 2.26, "below_conduction_band_eV": 0.94}, {"charges": "+2/+1", "above_valence_band_eV": 2.75, "below_conduction_band_eV": 0.44}, {"charges": "+1/0", "above_valence_band_eV": 2.77, "below_conduction_band_eV": 0.43}], "formation_energy_with_fermi_level_at_valence_band_top_eV": {"+3": -3.1, "+2": -0.84, "+1": 1.91, "0": 4.68, "-1": 8.35}, "formation_energy_with_fermi_level_in_mid_gap_eV": 1.7, "growth_for_these_energies": {"favours_the_defect": "most", "chemical_potentials_from_elements_at_0_K_eV": {"Dy": -0.6}, "in_equilibrium_with": ["elemental Rb", "solid DyS from the Materials Project"]}, "opposite_growth": {"chemical_potentials_from_elements_at_0_K_eV": {"Dy": -6.21}, "in_equilibrium_with": ["solid Rb₂S₅ from the Materials Project", "solid Rb₂S₃ from the Materials Project"], "adds_to_formation_energy_eV": 5.61}, "unpaired_electrons_outside_4f_shells": {"+3": 0, "+2": 1, "+1": 2, "0": 3}, "capture_of_a_carrier": {"charge_before": 2, "captures": "hole", "zero_phonon_line_eV": 2.26, "relaxation_energy_eV": 0.27, "mean_phonon_energy_meV": null, "huang_rhys_factor": null, "classical_barrier_to_nonradiative_capture_eV": null, "emission_peak_if_radiative_eV": 1.99, "emission_width_at_300_K_eV": 0.28}}, "structure": {"cell": {"a": 4.036, "c": 22.828}, "sites": [["Rb", "3a", 0, 0, 0], ["Dy", "3b", 0, 0, 0.5], ["S", "6c", 0, 0, 0.2312]], "relaxed_in": "r²SCAN+rVV10", "starting_structure": "a measured one from the Crystallography Open Database"}, "ground_state": {"method": "r²SCAN+rVV10", "program": "our DFT code", "energy_above_hull_meV_per_atom": 0, "magnetic_order_without_4f_moments": "none"}, "notes_on_the_results": {"notes": ["Aligned by the mean electrostatic potential, HSE06's valence-band top lies 0.36 eV below r²SCAN+rVV10's, and its conduction-band bottom 0.23 eV above r²SCAN+rVV10's, whose gap is 2.61 eV with the supercell's settings. The 4f electrons of Dy are held in the core, so any band edge, level or trapping that they would bring is left out. Unless it is said below, a deep level stays put while those edges move, so its depth changes by that edge's shift.", "No negative state was found to be stable in the gap (though the crossing (0/−1) lies only 0.48 eV inside the conduction band). At a charge of +1 the electron has a wide orbital made of the band's own states, so that electron's energy is counted from the conduction-band bottom, and moves with it from r²SCAN to HSE06.", "At a charge of +3, it has 4 S at 2.57 to 2.72 Å. At a charge of +2, with one unpaired electron and 33% of the atoms' spin on one Dy, it has 4 S at 2.59 to 2.76 Å and 3 Rb at 3.09 to 3.13 Å. At a charge of +1, with two unpaired electrons and 56% of the atoms' spin on two Dy, it has 4 S at 2.60 to 2.86 Å, 3 Rb at 3.09 to 3.13 Å and 1 Dy at 3.12 Å. At a charge of 0, with three unpaired electrons and 54% of the atoms' spin on two Dy, it has 4 S at 2.60 to 2.94 Å, 3 Rb at 3.05 to 3.09 Å and 1 Dy at 3.09 Å.", "From its element at 0 K, whatever else that would form, it costs 0.60 eV less.", "At a charge of +2 the defect can capture a hole from the valence-band top, which frees 2.26 eV. The atoms then move, by 1.3 amu^½ Å in mass-weighted distance, and give 0.27 eV to phonons, so the emission peaks at 1.99 eV. Of that relaxation, 0.20 eV is the correction for the cell's size, mostly for the ions' polarisation beyond it. The motion and its forces are only those within the cell. They relax too little within the cell for the phonons' energy to be told from noise, but by a classical estimate the band is 0.28 eV wide at half its height at 300 K. As it came, that energy is 29 meV, for a Huang–Rhys factor of 9.3, which is only for information. The two states' parabolas cross 3.6 eV up, which is the classical barrier to capture without light. Any error in HSE06's gap passes into these energies. This isn't the light of a transition within Dy's own d or f shells, which wasn't calculated. With so little relaxation the barrier can't be told from noise either. In our tests in GaN, this method's emission peaks were 0.15 to 0.9 eV too low.", "With the Fermi level less than 1.03 eV above the valence-band top its energy is below zero, so it would form until it had pushed the Fermi level back.", "At a charge of −1, where it isn't stable, the last carriers may be the band's own, which only so small a cell holds near the defect. The size correction reaches 1.9 eV, so the energy at a charge of +3 is less sure. The charge +1 is stable by only 0.01 eV, which is within this method's error, so it may not be stable at all. Each charge's spin was chosen at a k-point that splits degenerate levels, and in PBEsol unless another came close there, so a higher one may be the true one. Only its likeliest places were calculated, so a lower one may have been missed. Only the nearest neighbours are listed, so longer bonds may be left out. HSE06 often makes so wide a gap too narrow, by a few tenths of an eV or, in the widest, by over 2 eV, so levels may lie further from one edge or both than is given, and one just inside the true gap may be missed. The edges' error also passes into the formation energies of charged states, and of those with a shallow or localised carrier."]}, "run_times": {"this_property": ["Our DFT code, r²SCAN single point, 2 runs (4 atoms): 5 s (100 k-points) and 6 s (432 k-points) on 4 vCPUs (AMD EPYC).", "Our DFT code, r²SCAN single point with band energies, 3 runs (4 atoms): from 5 s (100 k-points, bands at 8 k-points) to 6 s (196 k-points, bands at 4 k-points) on 4 vCPUs (AMD EPYC), summing to 17 s.", "Our DFT code, HSE06 single point (4 atoms, 100 k-points): 11 s on 16 vCPUs (AMD EPYC).", "Our DFT code, r²SCAN DFPT Γ-point phonons, permittivity and Born charges with their ground state (4 atoms, 100 k-points, 240-point k-mesh for the field's response in a reduced basis, 1,400-point k-mesh for the sum of the electric susceptibility): 2.7 min on 4 vCPUs (AMD EPYC).", "pydefect, finite-size charge corrections, 18 runs: 2 to 3 s each on 4 vCPUs, summing to 38 s.", "Its runs, timed or not, include those on the perfect crystal, and any on an element, but not those behind its hull of competing phases."]}}